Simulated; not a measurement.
{"material": "amorphous SiO₂/largely crystalline HfO₂ with an oxide layer of 75% Yb and 25% Ti", "family": "dipole layers between amorphous silica and largely crystalline hafnia", "design": {"dopant": "Ti", "codopant": "Yb", "share": 75}, "added_cations_1e14_per_cm2": {"Ti": 1.81, "Yb": 5.44}, "method": "Learned potentials made this structure. NEP89 quenched the two films, and PET-MAD relaxed them, and then, with every mass set to 25 u, melted the middle of the stack at 5000 K, held it at 3200 K for 4.5 ps, cooled it to 1400 K in 9 ps and then to 100 K, and relaxed it. r²SCAN in VASP at 420 eV (PAW, Γ point, dipole correction) then relaxed it for up to 12 steps, towards 0.12 eV/Å. Atoms tagged 0 stayed where the potentials put them, and those tagged 2 moved as one body. A threshold shift is the vacuum step of a blank, which is the same stack with a layer of HfO₂, less this stack's. The learned potential is poor for open 4f shells, so it melted Lu in place of Yb, and only the DFT relaxation tells the two apart. There Yb is trivalent, with its 4f electrons held in the core, so their levels are left out of the gap. Our DFT code has no PAW file of Eu, Gd or Yb with 4f in the core, so VASP calculated these cells. The undoped ones are our DFT code's.", "check_against_measurements": "This method missed its check: for six elements, differences between mean shifts were 0.32 V off, where 0.25 was allowed and predicting no change gives 0.44. That supports a large change's direction, and not its size. The other quantities are unchecked. Measured with Ti alone, in other stacks: about +0.25 V for 1 nm of its oxide (Maeng et al., Applied Physics Letters 96, 082905, 2010). No measured shift was compared for Yb.", "limits": "There is no silicon channel, gate metal or fixed charge, and the layer was put at the interface by hand. The potentials have no explicit long-range electrostatics. PET-MAD's energies favour large dipoles more than r²SCAN's do, so it probably exaggerates differences between layers. The slab's free faces can set its gap. The melt's height is fixed by an assumed volume for each oxide, which the added thickness mostly repeats.", "note": "This is one small glass. Its step scatters from glass to glass by 0.6 to 1.2 V, depending on the layer, so only the mean of many is a prediction. A state's shares are of its weight inside VASP's PAW spheres, and another division would give other shares.", "zero_of_the_shifts": "The blank only adds HfO₂ to HfO₂, which should shift nothing, yet its vacuum step lies 0.26 ± 0.05 V from that of the stack with no layer, for an unknown cause. So the zero of these shifts is unsure by about that much, and those from the blank were mostly more negative than the measured ones. This layer's mean shift is negative from the blank and positive from the stack with no layer, so the calculation doesn't show which way it moves a threshold.", "threshold_shift_of_all_cells_V": {"mean": -0.137, "standard_error": 0.068, "cells": 126, "mean_from_the_stack_with_no_layer": 0.123}, "r2SCAN": {"vacuum_step_hafnia_less_silica_eV": -1.073, "slab_gap_eV": 3.121, "highest_filled_state_shares": {"O": 0.88, "Si": 0.0, "Hf": 0.0, "Yb": 0.11, "Ti": 0.0}, "lowest_empty_state_shares": {"O": 0.11, "Si": 0.01, "Hf": 0.03, "Yb": 0.02, "Ti": 0.83}, "threshold_shift_V": 0.277, "largest_force_left_eV_per_angstrom": 0.238, "dopants": {"Ti": {"effective_coordination_number": 4.28, "oxygen_bond_angstrom": 1.847, "share_of_its_oxygens_on_Si": 0.22, "share_of_its_oxygens_on_Hf": 0.56}, "Yb": {"effective_coordination_number": 4.91, "oxygen_bond_angstrom": 2.185, "share_of_its_oxygens_on_Si": 0.59, "share_of_its_oxygens_on_Hf": 0.32}}, "Si_O_Si_bridges": 39, "oxygens_on_one_Si": 18, "O_O_bonds": 0}, "structure_from_the_learned_potentials": {"cell_angstrom": [10.5, 10.5, 29.0], "elements": "O Si O O Si O O O Si O O O Si Si O O Si O O Si Si Si O O O O O O O Si Si O O Si O Si Si O Si O O O O O O O Si O O Si O Si O Si O Si O O O Si O O O Si O O Si Si O O O O O O Hf O O Hf O Hf O Hf O O Hf O O O O O O Hf O O Hf Hf O O Hf O Hf O O O O O O Hf Hf Hf O Hf O Hf Hf O Hf O O O O Hf O O O Hf Hf O O Hf O O O Hf O O Hf O O O Hf O O O Yb O Yb O O O Yb O Ti O Yb O O Yb O Ti Yb O O O O", "tags": "111010011110011110000000011011011100110100001000111110100110100100001011222122221211212122112121111122112111112221121122112212211222121112221221111111111111111111111", "positions_angstrom": [[0.843, 9.819, 11.854], [9.753, 10.004, 11.663], [5.932, 6.098, 9.089], [5.727, 4.44, 7.259], [3.659, 2.552, 15.336], [9.86, 3.636, 5.859], [4.069, 10.345, 7.598], [7.724, 7.656, 10.353], [10.111, 1.143, 18.776], [6.903, 3.816, 9.565], [4.564, 4.338, 13.196], [3.89, 1.062, 5.256], [5.192, 7.603, 6.044], [6.177, 2.537, 10.169], [0.746, 5.635, 10.472], [3.123, 5.902, 9.217], [1.56, 6.473, 9.3], [2.062, 2.992, 5.608], [9.553, 6.292, 6.017], [6.739, 4.906, 8.417], [4.602, 10.347, 6.053], [10.162, 10.208, 6.485], [0.714, 2.523, 7.796], [4.682, 3.587, 5.171], [3.867, 2.398, 7.514], [3.571, 6.369, 12.045], [2.44, 3.4, 9.727], [0.279, 1.008, 5.688], [9.003, 2.139, 9.544], [8.44, 8.602, 9.307], [3.622, 2.554, 5.894], [3.214, 8.895, 11.98], [4.944, 2.977, 11.099], [4.358, 7.733, 11.703], [6.201, 0.14, 6.22], [4.479, 6.776, 8.887], [1.733, 8.513, 11.478], [0.786, 1.311, 10.075], [4.22, 1.172, 8.54], [3.31, 0.926, 9.83], [7.399, 4.626, 5.283], [4.439, 8.884, 5.346], [8.222, 4.952, 7.73], [5.248, 6.187, 5.249], [5.748, 1.437, 9.085], [1.017, 6.368, 7.725], [5.783, 4.693, 5.667], [9.318, 7.638, 8.353], [4.305, 3.882, 15.931], [0.375, 5.886, 12.102], [2.288, 2.305, 12.011], [2.215, 1.989, 10.418], [8.393, 0.727, 14.993], [8.778, 4.847, 6.184], [10.403, 7.566, 14.779], [7.301, 9.563, 6.723], [8.658, 9.953, 5.944], [9.472, 1.043, 12.09], [1.359, 4.88, 12.966], [10.303, 7.266, 7.109], [7.234, 2.11, 11.39], [10.142, 0.188, 8.039], [4.367, 7.405, 7.414], [8.906, 2.312, 11.186], [7.586, 9.566, 8.326], [0.325, 8.695, 6.455], [10.347, 1.604, 8.807], [0.586, 2.57, 6.18], [9.707, 3.49, 11.842], [6.732, 8.081, 6.32], [9.304, 9.657, 10.19], [4.568, 7.876, 10.07], [8.791, 9.495, 21.814], [5.292, 6.772, 22.014], [1.793, 8.247, 23.399], [2.221, 10.278, 18.091], [3.534, 1.851, 23.823], [0.039, 0.41, 22.293], [5.285, 4.243, 21.817], [0.039, 5.659, 22.3], [6.774, 2.952, 19.634], [5.294, 8.246, 23.404], [3.156, 6.764, 16.06], [8.91, 0.123, 18.239], [7.04, 0.408, 22.3], [7.05, 8.055, 19.735], [7.038, 1.848, 23.828], [7.129, 0.088, 20.167], [0.042, 9.542, 23.766], [1.79, 6.772, 22.011], [3.592, 0.166, 20.189], [8.528, 4.216, 19.774], [1.788, 1.523, 22.007], [7.588, 6.603, 15.777], [8.786, 2.995, 23.404], [3.707, 1.17, 18.453], [3.69, 5.647, 19.945], [0.031, 8.169, 19.961], [8.721, 9.119, 19.718], [9.742, 3.508, 14.989], [1.786, 2.994, 23.4], [7.045, 9.542, 23.776], [5.475, 5.499, 18.002], [3.179, 1.391, 16.426], [3.541, 7.102, 23.823], [8.89, 7.883, 18.024], [9.21, 2.368, 19.268], [5.199, 4.347, 19.688], [5.657, 2.783, 13.07], [1.871, 9.135, 19.71], [0.038, 1.848, 23.824], [3.54, 5.659, 22.298], [8.791, 6.773, 22.012], [7.239, 1.449, 18.493], [10.308, 6.546, 18.612], [8.789, 1.525, 22.011], [1.312, 7.532, 16.156], [9.358, 5.983, 12.741], [3.544, 9.545, 23.775], [0.043, 7.1, 23.828], [10.292, 5.294, 20.118], [7.115, 6.774, 17.644], [5.297, 9.493, 21.818], [5.29, 1.521, 22.014], [6.981, 5.416, 20.246], [8.793, 8.246, 23.401], [7.039, 5.658, 22.302], [7.209, 3.35, 14.073], [0.659, 9.437, 16.379], [3.539, 0.409, 22.297], [7.029, 4.291, 23.778], [1.796, 9.494, 21.814], [0.314, 5.915, 16.725], [5.286, 2.996, 23.403], [0.494, 1.671, 17.546], [0.238, 0.288, 20.011], [5.446, 9.248, 19.664], [8.78, 4.245, 21.82], [7.044, 7.098, 23.829], [1.786, 4.243, 21.817], [3.851, 6.778, 18.209], [0.032, 4.29, 23.774], [3.535, 4.294, 23.775], [5.503, 0.353, 18.212], [3.244, 5.156, 14.546], [0.993, 7.373, 12.346], [3.169, 4.398, 11.386], [3.676, 8.203, 19.721], [1.739, 7.459, 18.247], [3.944, 2.951, 19.055], [0.645, 2.702, 13.365], [0.753, 0.811, 14.692], [1.404, 0.618, 16.369], [8.58, 5.337, 18.115], [9.333, 5.677, 15.035], [2.292, 3.174, 14.706], [7.468, 2.553, 16.917], [9.763, 9.698, 14.691], [4.607, 1.709, 14.315], [8.25, 2.473, 15.274], [7.698, 7.422, 12.326], [8.933, 9.113, 12.757], [1.625, 8.008, 9.899], [5.705, 7.855, 12.556], [5.373, 8.059, 17.845]]}, "structure_after_r2SCAN": {"cell_angstrom": [10.5, 10.5, 29.0], "elements": "O Si O O Si O O O Si O O O Si Si O O Si O O Si Si Si O O O O O O O Si Si O O Si O Si Si O Si O O O O O O O Si O O Si O Si O Si O Si O O O Si O O O Si O O Si Si O O O O O O Hf O O Hf O Hf O Hf O O Hf O O O O O O Hf O O Hf Hf O O Hf O Hf O O O O O O Hf Hf Hf O Hf O Hf Hf O Hf O O O O Hf O O O Hf Hf O O Hf O O O Hf O O Hf O O O Hf O O O Yb O Yb O O O Yb O Ti O Yb O O Yb O Ti Yb O O O O", "tags": "111010011110011110000000011011011100110100001000111110100110100100001011222122221211212122112121111122112111112221121122112212211222121112221221111111111111111111111", "positions_angstrom": [[0.799, 9.771, 11.98], [9.702, 9.948, 11.651], [5.947, 6.123, 9.061], [5.727, 4.44, 7.259], [3.764, 2.598, 15.428], [9.86, 3.636, 5.859], [4.069, 10.345, 7.598], [7.721, 7.658, 10.379], [10.178, 1.155, 18.932], [6.85, 3.834, 9.591], [4.83, 4.266, 13.224], [3.89, 1.062, 5.256], [5.192, 7.603, 6.044], [6.18, 2.509, 10.167], [0.667, 5.673, 10.445], [3.115, 5.923, 9.245], [1.544, 6.476, 9.304], [2.062, 2.992, 5.608], [9.553, 6.292, 6.017], [6.739, 4.906, 8.417], [4.602, 10.347, 6.053], [10.162, 10.208, 6.485], [0.714, 2.523, 7.796], [4.682, 3.587, 5.171], [3.867, 2.398, 7.514], [3.718, 6.347, 12.166], [2.437, 3.436, 9.817], [0.279, 1.008, 5.688], [9.021, 2.152, 9.565], [8.429, 8.582, 9.302], [3.622, 2.554, 5.894], [3.211, 8.883, 11.986], [4.931, 2.844, 11.125], [4.398, 7.75, 11.73], [6.201, 0.14, 6.22], [4.479, 6.776, 8.887], [1.731, 8.501, 11.481], [0.795, 1.295, 10.08], [4.22, 1.172, 8.54], [3.304, 0.948, 9.829], [7.399, 4.626, 5.283], [4.439, 8.884, 5.346], [8.222, 4.952, 7.73], [5.248, 6.187, 5.249], [5.763, 1.427, 9.058], [1.017, 6.368, 7.725], [5.783, 4.693, 5.667], [9.318, 7.638, 8.353], [4.589, 3.87, 15.945], [0.396, 5.858, 12.103], [2.314, 2.265, 12.055], [2.211, 1.995, 10.454], [8.972, 0.508, 15.079], [8.778, 4.847, 6.184], [10.675, 7.454, 14.854], [7.301, 9.563, 6.723], [8.658, 9.953, 5.944], [9.409, 0.963, 12.079], [1.432, 4.849, 12.884], [10.303, 7.266, 7.109], [7.25, 2.086, 11.364], [10.142, 0.188, 8.039], [4.367, 7.405, 7.414], [8.93, 2.279, 11.22], [7.586, 9.566, 8.326], [0.325, 8.695, 6.455], [10.347, 1.604, 8.807], [0.586, 2.57, 6.18], [9.752, 3.422, 11.915], [6.732, 8.081, 6.32], [9.349, 9.606, 10.162], [4.57, 7.86, 10.093], [8.863, 9.534, 21.994], [5.364, 6.811, 22.193], [1.865, 8.285, 23.579], [2.292, 10.328, 18.253], [3.606, 1.889, 24.003], [0.111, 0.448, 22.473], [5.357, 4.281, 21.997], [0.111, 5.697, 22.48], [6.866, 3.034, 19.66], [5.366, 8.284, 23.584], [3.305, 6.69, 16.288], [8.974, 0.108, 18.466], [7.112, 0.447, 22.48], [7.088, 8.107, 20.062], [7.11, 1.886, 24.008], [7.189, 0.144, 20.354], [0.114, 9.58, 23.946], [1.862, 6.81, 22.191], [3.639, 0.212, 20.373], [8.612, 4.236, 19.966], [1.861, 1.561, 22.187], [7.686, 6.48, 15.943], [8.858, 3.033, 23.584], [3.773, 1.215, 18.641], [3.79, 5.688, 20.154], [0.099, 8.232, 20.112], [8.752, 9.132, 19.936], [9.809, 3.498, 15.05], [1.858, 3.033, 23.58], [7.117, 9.58, 23.956], [5.536, 5.508, 18.199], [3.26, 1.564, 16.629], [3.614, 7.141, 24.003], [8.873, 7.884, 18.257], [9.28, 2.394, 19.413], [5.29, 4.371, 19.884], [5.681, 2.571, 13.074], [1.936, 9.198, 19.887], [0.11, 1.886, 24.004], [3.612, 5.698, 22.478], [8.863, 6.811, 22.192], [7.312, 1.44, 18.649], [10.354, 6.597, 18.8], [8.861, 1.564, 22.191], [1.477, 7.458, 16.341], [9.408, 5.962, 12.81], [3.616, 9.583, 23.955], [0.115, 7.138, 24.007], [10.356, 5.357, 20.308], [7.196, 6.727, 17.788], [5.369, 9.531, 21.998], [5.362, 1.56, 22.194], [7.067, 5.43, 20.442], [8.865, 8.284, 23.581], [7.111, 5.696, 22.481], [7.326, 2.769, 14.048], [0.994, 9.399, 16.289], [3.611, 0.447, 22.477], [7.102, 4.329, 23.958], [1.868, 9.532, 21.994], [0.346, 5.942, 16.929], [5.358, 3.035, 23.583], [0.502, 1.635, 17.637], [0.358, 0.356, 20.181], [5.512, 9.283, 19.864], [8.852, 4.283, 22.0], [7.116, 7.137, 24.009], [1.858, 4.282, 21.997], [3.947, 6.81, 18.446], [0.104, 4.329, 23.954], [3.607, 4.332, 23.955], [5.552, 0.387, 18.41], [3.637, 5.221, 14.642], [1.037, 7.339, 12.344], [3.256, 4.369, 11.479], [3.739, 8.257, 19.905], [1.814, 7.509, 18.414], [4.03, 2.975, 19.28], [0.785, 2.808, 13.472], [1.147, 0.93, 14.751], [1.55, 0.65, 16.497], [8.652, 5.347, 18.321], [9.478, 5.653, 15.177], [2.47, 3.373, 14.777], [7.607, 2.258, 16.93], [10.372, 9.628, 14.412], [4.535, 1.647, 14.357], [8.48, 2.206, 15.324], [7.716, 7.362, 12.355], [8.957, 9.023, 12.76], [1.613, 8.025, 9.904], [5.746, 7.976, 12.563], [5.498, 8.059, 18.076]]}, "run_times": ["melt and quench of 2 cells with the learned potential PET-MAD, 64 runs (165 atoms): 2,220 to 6,643 s each on 4 vCPUs (AMD EPYC, Intel Xeon).", "r²SCAN relaxation in VASP, 127 runs (165 atoms): 1,233 to 15,288 s each on 16 vCPUs (AMD EPYC, Intel Xeon).", "HSE06 single point in VASP, 4 runs (165 atoms): 1,239 to 1,842 s each on 16 vCPUs (AMD EPYC, Intel Xeon)."]}